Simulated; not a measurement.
{"formula": "Cs2IrAgH6", "space_group": "P-3m1", "property": "band gap", "method": {"name": "HSE06, without phonons or spin–orbit coupling, but for the values that name the coupling", "program": "dft", "known_error": "In our tests on nine compounds of Pd, Pt or Ir without moments, none an oxide, fluoride or chloride, HSE06 missed the measured gap by 0.3 eV on average, either way."}, "notes": ["If this gap lies between the filled and the empty d levels of Ir, excitations within that shell can absorb light far below it.", "The change that spin–orbit coupling makes to the gap is from HSE06 made self-consistent with it."], "values": {"band_gap_eV": 4.29, "gap_type": "indirect", "valence_top_at": "L", "conduction_bottom_at": "M", "least_direct_gap_eV": 4.36, "least_direct_gap_at": "L", "band_gap_with_spin_orbit_eV": 4.13, "least_direct_gap_with_spin_orbit_eV": 4.18}, "structure": {"cell": {"a": 6.249, "c": 5.359}, "sites": [["Cs", "2d", "1/3", "2/3", 0.259], ["Ir", "1a", 0, 0, 0], ["Ag", "1b", 0, 0, 0.5], ["H", "6i", 0.1301, 0.8699, 0.8289]], "relaxed_in": "r²SCAN", "starting_structure": "a calculated one from the Alexandria database"}, "ground_state": {"method": "r²SCAN", "program": "dft", "energy_above_hull_meV_per_atom": 7, "band_gap_eV": 3.38, "band_gap_with_spin_orbit_eV": 3.23, "magnetic_order": "none"}, "run_times": {"this_property": ["HSE06 single point with band energies, 2 runs (10 atoms, bands at 2 k-points): 9 s (36 k-points) and 9 s (3×3×3 k-mesh) on 16 vCPUs (AMD EPYC).", "HSE06+SOC single point with band energies (10 atoms, 3×3×3 k-mesh, bands at 2 k-points): 59 s on 16 vCPUs (AMD EPYC).", "Together these used 21 vCPU-minutes."]}}